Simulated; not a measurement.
{"formula": "V3Al", "space_group": "Fm-3m", "property": "magnetic ground state among collinear orders", "method": {"name": "r²SCAN", "program": "dft", "known_error": "On insulators without a U in our tests, it told rightly whether a magnet has a net moment or is an antiferromagnet in 124 of 135, missed measured ordered moments by 0.4 μB on average, and gave an order to 9 of 22 that really have none. Its competing phases and elements may have used any of our builds. Put on one zero, their energies agreed within 0.13 meV per atom in nine of ten, but about one magnetic run in fifty ended in another state."}, "notes": ["The moments are spins alone, and a site's is that within a sphere whose radius is about 0.4 of its atom's shortest bond.", "A label such as V2 counts that element's sites, in the structure's order.", "In an intermetallic compound, boride, carbide or silicide of a transition metal, the gap in r²SCAN can be too wide as well as too narrow."], "caution": "Some of these results are doubtful; see the notes after them.", "structure": {"cell": {"a": 6.103}, "sites": [["V", "4a", 0, 0, 0], ["V", "8c", 0.25, 0.25, 0.25], ["Al", "4b", 0.5, 0.5, 0.5]], "relaxed_in": "r²SCAN", "starting_structure": "a calculated one from the Alexandria database"}, "values": {"magnetic_order": "antiferromagnetic", "kind_of_order_is_decided_in_this_method": true, "net_moment_μB_per_formula_unit": 0.0, "site_moments_μB": {"V2": [1.88, -1.88]}, "list_of_orders": [{"order": "the ground state's order (spins opposed in all of the V2–V2 pairs at 3.01 Å)", "energy_meV_per_magnetic_atom": -249}, {"order": "spins opposed in 1/3 of the V2–V2 pairs at 3.01 Å (0.6 μB on V)", "energy_meV_per_magnetic_atom": -7.5}, {"order": "spins opposed in half of the V2–V2 pairs at 3.01 Å (0.6 μB on V)", "energy_meV_per_magnetic_atom": -2.6}, {"order": "no moments", "energy_meV_per_magnetic_atom": 0}]}, "ground_state": {"method": "r²SCAN", "program": "dft", "energy_above_hull_meV_per_atom": 0}, "notes_on_the_results": {"notes": ["By their coarse meshes of k-points, the list's energies can be several meV off.", "Spins are opposed in all of the V2–V2 pairs at 3.05 Å and in none at 4.32 Å. The spins form alternating (111) layers, 1.8 Å apart.", "This is the lowest state found from 11 collinear starts. The list's distances and energies, per magnetic atom, are from rougher runs with fewer k-points, on the structure relaxed from parallel spins. With the two compared states relaxed and with the full k-points, this state lies 270 meV per magnetic atom below the state without moments. In the list, the states at −7.5, −2.6 and 0 are metals. The atoms that count as magnetic here are 2/3 of the V."]}}